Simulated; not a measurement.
{"formula": "La2Pd3Ge", "space_group": "Fmmm", "property": "Bader charges", "method": {"name": "r²SCAN, with Bader's analysis of the density", "program": "our DFT code", "known_error": "In our tests on over 100 crystals, our DFT code's and VASP's mean charges of an element differed by 0.01 e in the median, and by about 0.3 e at most, in perchlorates, where our DFT code's match a calculation with all the electrons."}, "notes": ["A Bader charge is not an oxidation state: in a salt it's usually smaller, and in an alloy it also counts how the atoms share the space.", "Our own script averages the atoms' charges, and gives any maximum of the density on a bond between two like atoms of a non-metal or metalloid to those atoms.", "Electrons between the atoms, as in an electride, count as an atom's unless the density has a maximum there."], "values": {"mean_charges_e": {"La": 1.6, "Pd": -0.9, "Ge": -0.5}, "mean_basin_volumes_Å3": {"La": 22.0, "Pd": 23.7, "Ge": 21.6}}, "structure": {"cell": {"a": 7.984, "b": 8.84, "c": 15.519}, "sites": [["La", "8f", 0.25, 0.25, 0.25], ["La", "8g", 0.2487, 0, 0], ["Pd", "8i", 0, 0, 0.1738], ["Pd", "16m", 0, 0.2403, 0.4143], ["Ge", "8i", 0, 0, 0.3334]], "relaxed_in": "r²SCAN", "starting_structure": "a calculated one from the Alexandria database"}, "ground_state": {"method": "r²SCAN", "program": "our DFT code", "energy_above_hull_meV_per_atom": 73, "magnetic_order": "none"}, "run_times": {"this_property": ["Our DFT code, r²SCAN single point with Bader charges (12 atoms, 400 k-points): 44 s on 16 vCPUs (Intel Xeon)."]}}